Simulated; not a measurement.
{"formula": "C18H36I20N4", "space_group": "P-1", "property": "spin–orbit splittings at the band edges", "method": {"name": "r²SCAN with spin–orbit coupling", "program": "dft", "known_error": "In our tests on 11 semiconductors with no atom heavier than tellurium, r²SCAN's split-off energies were typically 5% under the measured ones (in Carrier and Wei, arXiv:cond-mat/0403409), while its gaps are usually too narrow, and its spin splittings have had only one test against measurement (Sakano et al., arXiv:1205.3005)."}, "notes": ["The bands, and so the gap, were made self-consistent with spin–orbit coupling, with no atom moved.", "The crystal has an inversion, which with time reversal keeps every level twofold, so no band's spins are split.", "Coordinates of k are in the reciprocal axes of the conventional cell.", "The remaining notes are on the crystal's structure and ground state.", "With spin–orbit coupling a gap in r²SCAN+rVV10 is usually too narrow, so it needn't be nearer the real one than the gap without."], "caution": "The crystal's structure or ground state is in some doubt; see the notes after the results.", "structure": {"cell": {"a": 9.165, "b": 9.553, "c": 15.173, "alpha": 92.19, "beta": 94.53, "gamma": 90.99}, "sites": [["C", "2i", 0.0445, 0.1028, 0.1129], ["C", "2i", 0.0708, 0.0248, 0.0259], ["C", "2i", 0.0714, 0.1454, 0.3075], ["C", "2i", 0.0893, 0.2125, 0.4019], ["C", "2i", 0.1683, 0.3569, 0.2452], ["C", "2i", 0.1629, 0.4264, 0.3384], ["C", "2i", 0.1909, 0.1257, 0.1652], ["C", "2i", 0.3367, 0.1809, 0.3035], ["C", "2i", 0.346, 0.2657, 0.3918], ["H", "2i", -0.0134, 0.258, 0.4194], ["H", "2i", -0.0101, 0.2015, 0.0994], ["H", "2i", 0.0332, 0.8286, 0.7265], ["H", "2i", 0.0284, 0.9608, 0.8505], ["H", "2i", 0.0536, 0.4638, 0.3486], ["H", "2i", 0.0668, 0.3707, 0.2042], ["H", "2i", 0.0819, 0.0319, 0.3074], ["H", "2i", 0.1227, 0.1357, 0.4504], ["H", "2i", 0.1326, 0.0933, 0.9853], ["H", "2i", 0.1397, 0.9341, 0.0397], ["H", "2i", 0.2404, 0.0249, 0.179], ["H", "2i", 0.24, 0.5148, 0.3476], ["H", "2i", 0.2602, 0.3962, 0.2109], ["H", "2i", 0.2663, 0.1862, 0.1284], ["H", "2i", 0.3456, 0.0687, 0.3129], ["H", "2i", 0.3783, 0.1991, 0.4465], ["H", "2i", 0.42, 0.2141, 0.2607], ["H", "2i", 0.4255, 0.3522, 0.3923], ["N", "2i", 0.1896, 0.2021, 0.2544], ["N", "2i", 0.202, 0.3247, 0.4063], ["I", "2i", 0.046, 0.7456, 0.2192], ["I", "2i", 0.1421, 0.5408, 0.9866], ["I", "2i", 0.2309, 0.448, 0.5547], ["I", "2i", 0.2795, 0.5945, 0.7187], ["I", "2i", 0.2815, 0.0132, 0.6171], ["I", "2i", 0.2969, 0.8578, 0.459], ["I", "2i", 0.2882, 0.2008, 0.7979], ["I", "2i", 0.3533, 0.7301, 0.2312], ["I", "2i", 0.383, 0.9275, 0.8831], ["I", "2i", 0.4857, 0.6754, 0.9581]], "relaxed_in": "r²SCAN+rVV10", "starting_structure": "a measured one from the Crystallography Open Database"}, "values": {"r²SCAN_gap_without_the_coupling_eV": 1.08, "r²SCAN_gap_with_the_coupling_eV": 0.95, "valence_top_at": "zone-boundary point k = (0, 0.5, −0.5)", "conduction_bottom_at": "zone-boundary point k = (0.5, 0, −0.5)", "valence_spin_splitting_meV": 0, "valence_spin_splitting_coefficient_α_eV_Å": 0, "conduction_spin_splitting_meV": 0, "conduction_spin_splitting_coefficient_α_eV_Å": 0}, "ground_state": {"method": "r²SCAN+rVV10", "program": "dft", "energy_above_hull_meV_per_atom": 119, "magnetic_order": "none"}, "notes_on_the_results": {"notes": ["Without the coupling, neither edge is a threefold level that lies clear of the other bands, so no split-off energy is given.", "The remaining notes are on the crystal's structure and ground state.", "The ground state's band edges weren't searched for again with spin–orbit coupling, so its gap with that may be too wide.", "At its size, the gap in r²SCAN+rVV10 is typically 20 to 40% too narrow, by our tests, and can be under half the real one."]}, "run_times": {"this_property": ["r²SCAN single point, 2 runs (78 atoms): 22 s (8 k-points) and 37 s (36 k-points) on 16 vCPUs (Intel Xeon).", "r²SCAN single point with band energies, 3 runs (78 atoms, 8 k-points): from 60 s (bands at 15 k-points) to 80 s (bands at 60 k-points) on 16 vCPUs (Intel Xeon), summing to 3.5 min.", "r²SCAN+SOC single point with band energies (78 atoms, 8 k-points, with a search for the band edges over many further k-points): 2.3 min on 16 vCPUs (Intel Xeon).", "Together these used 1.8 vCPU-hours."]}}